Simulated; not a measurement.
{"formula": "V4Ru5Zn", "space_group": "P4/mmm", "property": "Mössbauer parameters", "of": {"nucleus": "99Ru"}, "method": {"name": "r²SCAN", "program": "dft", "known_error": "In our tests its isomer shifts missed 11 measured ones by 0.06 mm/s on average, of a range of 1.9."}, "notes": ["The parameters are for atoms at rest. Velocities are for the γ ray of 89.4 keV. The coupling is eQVzz, for the excited level's tabulated quadrupole moment Q of +231 mb (Stone, IAEA, INDC(NDS)-0833, 2021). A site's number counts its element's sites in the structure's order.", "The hyperfine field rests on the calculated magnetic order, leaves out its orbital and dipolar parts, which can be as large, and isn't given as a value. In our tests on two oxides, with parallel spins, it was 0.9 and 2.9 times the measured one.", "The isomer shift is against Ru metal, from the density at the nucleus by a straight line that is fitted to the measured shifts of 11 sites. Four of those are complex ions, which we calculated in salts of our own choice. We haven't compared this nucleus's calculated couplings with measured ones.", "The gradients are those of the magnetic state, whose order, uneven filling of the orbitals or slight distortion can give a site a gradient or an asymmetry that the structure's symmetry forbids."], "caution": "The crystal's structure or ground state is in some doubt; see the notes after the results.", "values": {"sites": {"Ru1": {"isomer_shift_mm_per_s": 0.07, "quadrupole_coupling_mm_per_s": -0.06, "Vzz_1e21_V_per_m2": -0.72, "asymmetry": 0, "Vzz_axis": "along c", "contact_hyperfine_field_T": null}, "Ru2": {"isomer_shift_mm_per_s": 0.06, "quadrupole_coupling_mm_per_s": -0.11, "Vzz_1e21_V_per_m2": -1.44, "asymmetry": 0, "Vzz_axis": "along c", "contact_hyperfine_field_T": null}, "Ru3": {"isomer_shift_mm_per_s": -0.15, "quadrupole_coupling_mm_per_s": -0.2, "Vzz_1e21_V_per_m2": -2.56, "asymmetry": 0, "Vzz_axis": "along c", "contact_hyperfine_field_T": null}}, "mean_isomer_shift_mm_per_s": -0.02}, "structure": {"cell": {"a": 2.99, "c": 14.962}, "sites": [["V", "2g", 0, 0, 0.1009], ["V", "2g", 0, 0, 0.3059], ["Ru", "1c", 0.5, 0.5, 0], ["Ru", "2h", 0.5, 0.5, 0.1977], ["Ru", "2h", 0.5, 0.5, 0.3935], ["Zn", "1b", 0, 0, 0.5]], "relaxed_in": "r²SCAN", "starting_structure": "a calculated one from the Open Quantum Materials Database"}, "ground_state": {"method": "r²SCAN", "program": "dft", "energy_above_hull_meV_per_atom": 19, "magnetic_order": "ferromagnetic", "kind_of_order_is_decided_in_this_method": false}, "notes_on_the_results": {"notes": ["At Ru1 the calculation gives a contact hyperfine field of −4.4 T, counted as positive along the crystal's net spin moment.", "At Ru2 the calculation gives a contact hyperfine field of −2.6 T, counted as positive along the crystal's net spin moment.", "At Ru3 the calculation gives a contact hyperfine field of +1.4 T, counted as positive along the crystal's net spin moment.", "By Löwdin's projections, Ru1's d orbitals hold 7.35 electrons, and dxy + dx²−y² − (dxz + dyz)/2 − dz² is 0.00, with z along the axis of Vzz; Ru2's d orbitals hold 7.34 electrons, and dxy + dx²−y² − (dxz + dyz)/2 − dz² is +0.01, with z along the axis of Vzz; Ru3's d orbitals hold 7.52 electrons, and dxy + dx²−y² − (dxz + dyz)/2 − dz² is −0.06, with z along the axis of Vzz. These counts move charge from anions to cations, so they compare only between sites with like neighbours, and to about 0.03 electron. A positive imbalance makes Vzz more positive, but uneven p orbitals, which aren't counted, often outweigh it.", "The remaining notes are on the crystal's structure and ground state.", "The magnetic order is undecided, since the lowest states are too close to rank with confidence. DFT often gives a metal weak moments that the real one lacks, so this one's may not be real."]}, "run_times": {"this_property": ["r²SCAN single point with electric field gradients, 2 runs (10 atoms, spin-polarised): 57 s (1,350 k-points) and 81 s (2,888 k-points) on 16 vCPUs (AMD EPYC).", "r²SCAN single point (10 atoms, 676 k-points, spin-polarised): 65 s on 4 vCPUs (AMD EPYC).", "Together these used 41 vCPU-minutes."]}}